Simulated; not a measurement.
{"series": "Binding of C₅H₈NO₂⁻, to give M(II) with 1 × L-prolinate, at a net charge of +1", "what_changes": "the element M", "about": "These values are gathered from the members' own records, and the series may have further members that aren't given here. A pair of members is compared in the methods that have both. The methods disagree on it if two put it in opposite orders, each by more than any stated margin, and it's otherwise too close to tell if one is within that margin. Signs are counted likewise. A percentage is null where the mean size is within the margin. Agreement between methods doesn't show that they're right.", "quantities": [{"quantity": "log₁₀ K of binding, with 12 outer waters", "methods_and_checks": ["Single points in def2-TZVPD and SMD water, with any CCSD(T) in a local approximation (DLPNO) and near its basis limit, on B3LYP-D4's structures and vibrations of the lowest forms that a learned potential proposed, at 25 °C. Any CCSD(T) has ωB97M-V's outer waters. All methods share their arrangements, which scatter by about 6 kJ/mol a solute, so small differences between members may be chance. Against 553 binding constants that were measured, or follow from measured constants, ωB97M-V's values with 12 outer waters were 2.5 powers of ten off on average (50% of their mean size), with a mean error of +1.8. The other methods' average misses were: PBE0-D3(BJ) 3.3, r²SCAN-D4 2.9, CCSD(T) 2.5 (on 131). Between like-charged cases that differ only in the ion or the ligand, the 2741 changes were off by 67% of their measured mean size, and 92% of the 1754 of a power of ten or more had the right sign. Within one oxidation state, the 2708 changes were off by 67% of their measured mean size, and 92% of the 1736 of a power of ten or more had the right sign. The check of ωB97M-V, whose marks were 2 powers of ten, 50% and 85%, was missed."], "members": [{"member": "Co", "note": "[Co(H₂O)₆]²⁺ + C₅H₈NO₂⁻ ⇌ [Co(C₅H₈NO₂)(H₂O)₄]⁺ + 2 H₂O.", "ωB97M-V": 9.2, "PBE0-D3(BJ)": 9.7, "r²SCAN-D4": 9.2}, {"member": "Cu", "note": "[Cu(H₂O)₆]²⁺ + C₅H₈NO₂⁻ ⇌ [Cu(C₅H₈NO₂)(H₂O)₃]⁺ + 3 H₂O.", "ωB97M-V": 13.8, "PBE0-D3(BJ)": 15.0, "r²SCAN-D4": 14.5}, {"member": "Zn", "note": "[Zn(H₂O)₆]²⁺ + C₅H₈NO₂⁻ ⇌ [Zn(C₅H₈NO₂)(H₂O)₄]⁺ + 2 H₂O.", "ωB97M-V": 7.8, "PBE0-D3(BJ)": 9.0, "r²SCAN-D4": 7.4}], "agreement": {"margin": 0.5, "all methods": {"on_each_member's_sign": {"agree": 3, "disagree": 0}, "on_each_pair's_order": {"agree": 3, "disagree": 0}}, "PBE0-D3(BJ) against ωB97M-V": {"on_each_member's_sign": {"agree": 3, "disagree": 0}, "on_each_pair's_order": {"agree": 3, "disagree": 0}, "mean_difference": 0.967, "mean_absolute_difference_as_percent_of_the_mean_size": 9.4, "mean_absolute_difference_in_changes_between_members_as_percent_of_their_mean_size": 11.7}, "r²SCAN-D4 against ωB97M-V": {"on_each_member's_sign": {"agree": 3, "disagree": 0}, "on_each_pair's_order": {"agree": 3, "disagree": 0}, "mean_difference": 0.1, "mean_absolute_difference_as_percent_of_the_mean_size": 3.6, "mean_absolute_difference_in_changes_between_members_as_percent_of_their_mean_size": 18.3}}}, {"quantity": "log₁₀ K of binding, with no outer waters", "methods_and_checks": ["Single points in def2-TZVPD and SMD water, with any CCSD(T) in a local approximation (DLPNO) and near its basis limit, on B3LYP-D4's structures and vibrations of the lowest forms that a learned potential proposed, at 25 °C. Each species' form was chosen by ωB97M-V, allowing for outer waters, and so needn't be its lowest without them, or in another method. Against 553 binding constants that were measured, or follow from measured constants, ωB97M-V's values with no outer waters were 9.3 powers of ten off on average (185% of their mean size), with a mean error of +9.3. The other methods' average misses were: PBE0-D3(BJ) 10.0, r²SCAN-D4 10.1, LC-ωPBE-D3(BJ) 10.4, CCSD(T) 9.1 (on 188). Between like-charged cases that differ only in the ion or the ligand, the 2741 changes were off by 121% of their measured mean size, and 93% of the 1754 of a power of ten or more had the right sign. Within one oxidation state, the 2708 changes were off by 120% of their measured mean size, and 93% of the 1736 of a power of ten or more had the right sign. The check of ωB97M-V, whose marks were 2 powers of ten, 50% and 85%, was missed."], "members": [{"member": "Co", "note": "[Co(H₂O)₆]²⁺ + C₅H₈NO₂⁻ ⇌ [Co(C₅H₈NO₂)(H₂O)₄]⁺ + 2 H₂O.", "ωB97M-V": 12.7, "PBE0-D3(BJ)": 13.4, "r²SCAN-D4": 13.1, "LC-ωPBE-D3(BJ)": 14.5}, {"member": "Cu", "note": "[Cu(H₂O)₆]²⁺ + C₅H₈NO₂⁻ ⇌ [Cu(C₅H₈NO₂)(H₂O)₄]⁺ + 2 H₂O.", "ωB97M-V": 18.7, "PBE0-D3(BJ)": 19.8, "r²SCAN-D4": 20.7, "LC-ωPBE-D3(BJ)": 21.5}, {"member": "Zn", "note": "[Zn(H₂O)₆]²⁺ + C₅H₈NO₂⁻ ⇌ [Zn(C₅H₈NO₂)(H₂O)₄]⁺ + 2 H₂O.", "ωB97M-V": 12.6, "PBE0-D3(BJ)": 13.1, "r²SCAN-D4": 12.4, "LC-ωPBE-D3(BJ)": 14.1}], "agreement": {"margin": 0.5, "all methods": {"on_each_member's_sign": {"agree": 3, "disagree": 0}, "on_each_pair's_order": {"agree": 2, "disagree": 0, "too_close_to_tell": 1}}, "PBE0-D3(BJ) against ωB97M-V": {"on_each_member's_sign": {"agree": 3, "disagree": 0}, "on_each_pair's_order": {"agree": 2, "disagree": 0, "too_close_to_tell": 1}, "mean_difference": 0.767, "mean_absolute_difference_as_percent_of_the_mean_size": 5.2, "mean_absolute_difference_in_changes_between_members_as_percent_of_their_mean_size": 9.8}, "r²SCAN-D4 against ωB97M-V": {"on_each_member's_sign": {"agree": 3, "disagree": 0}, "on_each_pair's_order": {"agree": 2, "disagree": 0, "too_close_to_tell": 1}, "mean_difference": 0.733, "mean_absolute_difference_as_percent_of_the_mean_size": 5.9, "mean_absolute_difference_in_changes_between_members_as_percent_of_their_mean_size": 36.1}, "LC-ωPBE-D3(BJ) against ωB97M-V": {"on_each_member's_sign": {"agree": 3, "disagree": 0}, "on_each_pair's_order": {"agree": 2, "disagree": 0, "too_close_to_tell": 1}, "mean_difference": 2.03, "mean_absolute_difference_as_percent_of_the_mean_size": 13.9, "mean_absolute_difference_in_changes_between_members_as_percent_of_their_mean_size": 21.3}}}, {"quantity": "the product's shortest bond from the centre to that ligand, in Å", "methods_and_checks": ["B3LYP-D4 in C-PCM water, with no outer waters. Each species' form was chosen by ωB97M-V, allowing for outer waters, and so needn't be its lowest without them, or in another method."], "members": [{"member": "Co", "note": "In [Co(C₅H₈NO₂)(H₂O)₄]⁺.", "B3LYP-D4": 2.053}, {"member": "Cu", "note": "In [Cu(C₅H₈NO₂)(H₂O)₄]⁺.", "B3LYP-D4": 1.955}, {"member": "Zn", "note": "In [Zn(C₅H₈NO₂)(H₂O)₄]⁺.", "B3LYP-D4": 2.058}]}]}